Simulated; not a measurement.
{"formula": "La4Ni2Zn3", "space_group": "P2/m", "property": "surface energy and work function", "of": {"face": "(1 0 0)", "termination": "half a plane of Zn, with La at 0.54 Å beneath it as cut"}, "method": {"name": "r²SCAN on a slab", "program": "dft", "known_error": "In our r²SCAN tests, work functions were 0.2 eV too low on average and up to 0.7 (37 faces of 16 crystals), and five elements' mean surface energies within 21% of measurement; compounds' are untested."}, "notes": ["The slab has no spin, so any moment that Ni would take up at the face is left out.", "The surface stress is rough: in our test on one face of a metal, it went from 0.8 to 1.9 N/m with the mesh and the thickness.", "The cut leaves half of one plane on each side, and a face that ends in a whole plane can have very different values.", "The cut breaks 26.7 La–Zn (3.13 to 3.53 Å), 10.0 La–La (3.25 to 3.62 Å) and 3.3 Ni–Zn (2.88 Å) bonds per nm², for the two new faces together.", "The slab is bare and stoichiometric. A learned potential (PET-OMat) chose its cut and starting positions, from which r²SCAN relaxed it. A reconstruction may have been missed, and no other thickness was tried."], "structure": {"cell": {"a": 7.291, "b": 3.791, "c": 7.914, "beta": 105.66}, "sites": [["La", "2m", 0.0777, 0, 0.7128], ["La", "2m", 0.3855, 0, 0.2013], ["Ni", "2n", 0.3431, 0.5, 0.8864], ["Zn", "1b", 0, 0.5, 0], ["Zn", "2n", 0.3163, 0.5, 0.5247]], "relaxed_in": "r²SCAN", "starting_structure": "a guess, made by putting other elements into another crystal's structure, and relaxing or resizing it with learned potentials", "slab": {"atoms": 36, "thickness_A": 14.0, "surface_cell": {"a": 3.79, "b": 15.83, "gamma": 90.0}}}, "values": {"surface_energy_J_per_m2": 0.86, "work_function_eV": 2.67, "tensile_surface_stress_averaged_over_directions_N_per_m": 0.4, "outer_atoms_move_out_from_slab_middle_A": {"Zn": -0.43}}, "ground_state": {"method": "r²SCAN", "program": "dft", "energy_above_hull_meV_per_atom": 2, "magnetic_order": "none"}, "notes_on_the_results": {"notes": ["Another cut of this face gives 0.86 J/m², as the mean of its two sides."]}, "run_times": {"this_property": ["The learned potential PET-OMat, first guess at the structure, which DFT may not use (9 atoms): 8 s on 4 vCPUs (AMD EPYC).", "The learned potential PET-OMat, screening and relaxations of candidate slabs, 3 runs (at most 112 atoms): from 53 s (1 face) to 4.3 min (15 faces) on 16 vCPUs, summing to 6.1 min.", "r²SCAN relaxation in a fixed cell, 7 runs (cell with vacuum): from 35 s (18 atoms, 50 k-points, 5 steps) to 4.0 min (36 atoms, 30 k-points, 5 steps) on 16 vCPUs, summing to 13 min.", "r²SCAN single point, 13 runs: from 26 s (9 atoms, 1,080 k-points) to 96 s (54 atoms, 45 k-points, cell with vacuum) on 16 vCPUs, summing to 12 min.", "Together these used 8.5 vCPU-hours.", "These runs were for 7 cuts of its faces together."]}}